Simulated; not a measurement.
{"conductor": "NiSi (MnP type)", "space_group": "Pnma (62)", "shape": "a free-standing wire along [100]", "atoms_in_the_bare_cut's_repeat": "Ni10Si10", "nominal_diameter_nm_at_r²SCAN's_lattice": 0.77, "series": ["The wires of NiSi (MnP type) along [100]", "Conductors' bare wires of about 0.8 nm in diameter"], "about": "The ballistic conductance counts the channels that are open along the current, with the atoms at rest. It's the most that this perfect periodic structure could pass, with ideal contacts, and isn't a resistivity: a real line conducts far less once it's longer than a mean free path, and roughness can scatter its surface's states most.", "method": "Plane-wave PAW DFT in VASP, in r²SCAN, PBEsol and RPBE, at 450 eV, with the datasets Si and Ni, about 11 Å of vacuum and no dipole correction. The structure is r²SCAN's, and in PBEsol and RPBE it's scaled evenly to that method's own bulk volume, without being relaxed again. The self-consistent run, which gives the work function, has a Gaussian smearing of 0.06 eV, and k-points that span 60 Å or more. In its fixed potential we took the bands and their slopes at 37 k-points in r²SCAN, on a mesh that is 3 times as fine near the Fermi level. Our own script then continued each level linearly across its cell of that mesh, found the chemical potential at 300 K, and averaged the number of open channels over the electrons' energies. The bulk's values are calculated likewise, along the same direction. The nominal diameter and cross-section are those of a cylinder that holds the conductor's atoms at the bulk's mean volume for an atom. The excess energy is at 0 K, over as much of the bulk crystal as its atoms make. 1 fΩ m² is 10⁻¹⁵ Ω m², and one quantum is 77.5 µS.", "structure_found_by": "Of the round cuts of about this diameter through the crystal, we took the one that breaks the fewest bonds for its girth and keeps near the formula, by a count of bonds and not by DFT. It keeps r²SCAN's bulk lattice along its axis, in the shortest repeat. PBEsol relaxed all its atoms, both as cut and from a shaken start with no symmetry. The shaken one ended 0.293 eV lower, and r²SCAN then relaxed that. Longer repeats and other packings weren't searched, so it needn't be the lowest form, and a real wire might reconstruct or break up. r²SCAN's relaxation has 0.1 eV of smearing, and k-points that span 40 Å or more. With those it also tried a start with parallel moments and one with mixed signs. No moment of 0.1 μB stayed that lowers the cell by 3 meV, so the final runs start with no spin. r²SCAN was also searched again with its final run's settings, from parallel and mixed moments, and the lowest settled state is taken if it's over 3 meV lower, in that method alone and with no further relaxation.", "tests": "Our sums gave free electrons' exact conductance within 1% in one, two and three dimensions, but they can miscount at a node or a small gap, usually upwards, unless the mesh there is very fine. Several metals' bulk conductances are within about 1% of those that a second code, our DFT code, gave by another method, and CoSi's and CuAl2's within 3%. A finer mesh moved most tested bulks' by at most about 1%. In six wires, of Cu, Ru, Mo, NiAl, CoSi and NbAs, a cutoff of 600 eV, 5 Å more vacuum or denser k-points in the self-consistent run moved r²SCAN's conductance by at most 1.3%, its excess energy by 0.2% and its work function by 0.09 eV (2%). Two other settings matter more. ", "lab_check": "The conductance hasn't been checked against measurements. The work functions missed our check, on 24 clean faces of ten elements, in films of 1.5 nm or more, against Derry, Kern and Worth's recommended values (as arXiv:1902.07811 quotes them). On average r²SCAN's were 0.28 eV (5.9%) off, PBEsol's 0.20 eV (4.2%) and RPBE's 0.41 eV (8.7%), mostly too low, where our mark was 5%. Their changes between faces were 38 to 43% off, against a mark of 35%, though about 89% had the right sign.", "doubts": ["Some of these results are doubtful; see the notes after them."], "results": {"r²SCAN": {"ballistic_conductance_along": {"[100]": {"in_quanta_of_2e2_over_h": 2.4, "per_area_of_the_cross_section_per_fOhm_m2": 0.401, "the_bulk's_per_fOhm_m2": 0.647, "over_the_bulk's": 0.619, "quanta_with_the_chemical_potential_shifted_by_eV": {"-0.2": 2.02, "-0.1": 1.74, "+0.1": 2.96, "+0.2": 2.81}, "conductivity_over_the_bulk's_if_all_states_had_one_lifetime": 0.188}}, "density_of_states_at_the_chemical_potential_per_eV_and_atom_of_the_conductor": 0.482, "the_bulk's_density_of_states": 0.248, "work_function_eV": 4.54, "excess_energy_eV_per_atom": 0.772, "excess_energy_per_nominal_surface_J_m2": 2.0}, "PBEsol": {"lengths_scaled_by": 0.9976, "ballistic_conductance_along": {"[100]": {"in_quanta_of_2e2_over_h": 2.5, "per_area_of_the_cross_section_per_fOhm_m2": 0.419, "the_bulk's_per_fOhm_m2": 0.654, "over_the_bulk's": 0.64, "quanta_with_the_chemical_potential_shifted_by_eV": {"-0.2": 2.54, "-0.1": 1.68, "+0.1": 2.98, "+0.2": 2.92}, "conductivity_over_the_bulk's_if_all_states_had_one_lifetime": 0.19}}, "density_of_states_at_the_chemical_potential_per_eV_and_atom_of_the_conductor": 0.542, "the_bulk's_density_of_states": 0.258, "work_function_eV": 4.55, "excess_energy_eV_per_atom": 0.817, "excess_energy_per_nominal_surface_J_m2": 2.13}, "RPBE": {"lengths_scaled_by": 1.0158, "ballistic_conductance_along": {"[100]": {"in_quanta_of_2e2_over_h": 2.55, "per_area_of_the_cross_section_per_fOhm_m2": 0.411, "the_bulk's_per_fOhm_m2": 0.637, "over_the_bulk's": 0.645, "quanta_with_the_chemical_potential_shifted_by_eV": {"-0.2": 2.76, "-0.1": 1.75, "+0.1": 2.97, "+0.2": 2.77}, "conductivity_over_the_bulk's_if_all_states_had_one_lifetime": 0.195}}, "density_of_states_at_the_chemical_potential_per_eV_and_atom_of_the_conductor": 0.589, "the_bulk's_density_of_states": 0.276, "work_function_eV": 4.42, "excess_energy_eV_per_atom": 0.63, "excess_energy_per_nominal_surface_J_m2": 1.58}}, "agreement_on_the_conductance_per_area": {"[100]": {"range_across_methods_as_percent_of_their_mean": 4, "it_is": "below the bulk's in every method"}}, "inside_the_wire": {"about": "In r²SCAN. The shares of the conductance along [100] weigh each state by its projections on the atoms' spheres, which favour d orbitals.", "a_bond_joins_atoms_of_the_ideal_cut_within_A": 2.72, "percent_of_the_bulk's_bonds_lost": 30, "mean_change_in_a_bond's_length_percent": 0.3, "widest_distance_across_between_nuclei_A": 6.7, "percent_of_atoms_that_lost_a_bond": 80, "percent_of_the_conductance_on_those": 90}, "structure_in_r²SCAN": {"repeat_A": [[5.1166, 0.0, 0.0]], "currents'_directions": {"[100]": [1.0, 0.0, 0.0]}, "atoms_A": [["Si", 3.918, 4.347, 8.456], ["Ni", -0.036, 6.03, 7.457], ["Ni", 2.499, 5.746, 7.317], ["Si", 0.991, 3.995, 6.718], ["Si", 1.287, 5.635, 9.373], ["Ni", 0.064, 3.835, 10.33], ["Ni", -0.027, 2.409, 7.937], ["Ni", 2.643, 2.65, 7.544], ["Si", 1.545, 2.424, 9.531], ["Ni", 2.731, 4.225, 10.415], ["Si", 3.834, 5.889, 5.425], ["Si", 3.402, 7.208, 8.754], ["Ni", 2.563, 4.055, 5.172], ["Si", 1.301, 6.09, 5.3], ["Si", 4.142, 2.683, 5.851], ["Si", 4.386, 5.753, 11.18], ["Ni", 0.118, 7.373, 9.994], ["Ni", 0.035, 4.264, 4.675], ["Ni", 2.515, 6.874, 10.722], ["Si", 3.776, 2.121, 9.766]]}, "notes_on_the_results": {"doubts": ["An atom moved by 1.8 Å from the ideal cut, so this has partly rebuilt itself, and may no longer have the named faces or the crystal's packing."]}, "run_times": ["r²SCAN relaxation of a bulk crystal, in VASP, 2 runs (8 atoms): 88 to 351 s each on 16 vCPUs (AMD EPYC).", "r²SCAN bands of a bulk crystal, in VASP (8 atoms): 718 s on 32 vCPUs (AMD EPYC).", "PBEsol relaxation of a bulk crystal, in VASP, which ended unfinished (8 atoms): 273 s on 16 vCPUs (AMD EPYC).", "PBEsol relaxation of a bulk crystal, in VASP (8 atoms): 122 s on 16 vCPUs (AMD EPYC).", "PBEsol bands of a bulk crystal, in VASP (8 atoms): 364 s on 32 vCPUs (AMD EPYC).", "RPBE relaxation of a bulk crystal, in VASP, which ended unfinished (8 atoms): 314 s on 16 vCPUs (AMD EPYC).", "RPBE relaxation of a bulk crystal, in VASP (8 atoms): 87 s on 16 vCPUs (AMD EPYC).", "RPBE bands of a bulk crystal, in VASP (8 atoms): 421 s on 32 vCPUs (AMD EPYC).", "PBEsol relaxation of a wire, in VASP, which ended unfinished, 2 runs (20 atoms): 667 to 1,031 s each on 32 vCPUs (AMD EPYC).", "PBEsol relaxation of a wire, in VASP, 2 runs (20 atoms): 299 to 466 s each on 32 vCPUs (AMD EPYC).", "r²SCAN relaxation of a wire, in VASP (20 atoms): 401 s on 32 vCPUs (AMD EPYC).", "r²SCAN single point of a wire, in VASP, 4 runs (20 atoms): 297 to 652 s each on 32 vCPUs (AMD EPYC, Intel Xeon).", "r²SCAN bands of a wire, in VASP (20 atoms): 1,064 s on 32 vCPUs (AMD EPYC).", "r²SCAN single point of a bulk crystal, in VASP (8 atoms): 343 s on 16 vCPUs (AMD EPYC).", "PBEsol bands of a wire, in VASP (20 atoms): 310 s on 32 vCPUs (Intel Xeon).", "PBEsol single point of a bulk crystal, in VASP (8 atoms): 114 s on 16 vCPUs (AMD EPYC).", "RPBE bands of a wire, in VASP (20 atoms): 471 s on 32 vCPUs (Intel Xeon).", "RPBE single point of a bulk crystal, in VASP (8 atoms): 153 s on 16 vCPUs (AMD EPYC)."]}